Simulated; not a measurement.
{"series": "Ions by the loss of H from SnH₃₋ₙEtₙ, in the gas", "what_changes": "the number of H ligands that Et replaces, n", "about": "These values are gathered from the members' own records, and the series may have further members that aren't given here. A pair of members is compared in the methods that have both. The methods disagree on it if two put it in opposite orders, each by more than any stated margin, and it's otherwise too close to tell if one is within that margin. Signs are counted likewise. A percentage is null where the mean size is within the margin. Agreement between methods doesn't show that they're right.", "quantities": [{"quantity": "the threshold at 0 K of dissociative attachment, with the electron on what is lost, in eV", "methods_and_checks": ["A threshold is the least energy that an electron has to bring for the parts at rest, with no barrier or resonance calculated, and a negative one means that the step gives out energy. Single points in PySCF, in a triple-zeta basis with diffuse functions (quadruple zeta for CCSD(T)), on ωB97X-D3(BJ) structures, with a shared spin–orbit shift and, unless the value is vertical, zero-point energy. A member may never have been made. Each ion has the lowest form that any start reached. Other isomers weren't searched for, and may lie lower. Thresholds of attachment aren't checked against measurements."], "members": [{"member": "e⁻ + SnH3 → SnH2 + H⁻", "ωB97M-V": 1.27, "PBE0-D3(BJ)": 1.45, "r²SCAN-D4": 1.48, "B2GP-PLYP-D3(BJ)": 1.43, "CCSD(T)": 1.29}, {"member": "e⁻ + SnH2Et → SnHEt + H⁻", "ωB97M-V": 1.26, "PBE0-D3(BJ)": 1.43, "r²SCAN-D4": 1.46, "B2GP-PLYP-D3(BJ)": 1.41, "CCSD(T)": 1.28}, {"member": "e⁻ + SnHEt2 → SnEt2 + H⁻", "ωB97M-V": 1.23, "PBE0-D3(BJ)": 1.39, "r²SCAN-D4": 1.41, "B2GP-PLYP-D3(BJ)": 1.37, "CCSD(T)": 1.25}], "agreement": {"margin": 0.05, "all methods": {"on_each_member's_sign": {"agree": 3, "disagree": 0}, "on_each_pair's_order": {"agree": 0, "disagree": 0, "too_close_to_tell": 3}}, "PBE0-D3(BJ) against ωB97M-V": {"on_each_member's_sign": {"agree": 3, "disagree": 0}, "on_each_pair's_order": {"agree": 0, "disagree": 0, "too_close_to_tell": 3}, "mean_difference": 0.17, "mean_absolute_difference_as_percent_of_the_mean_size": 13.6, "mean_absolute_difference_in_changes_between_members_as_percent_of_their_mean_size": null}, "r²SCAN-D4 against ωB97M-V": {"on_each_member's_sign": {"agree": 3, "disagree": 0}, "on_each_pair's_order": {"agree": 0, "disagree": 0, "too_close_to_tell": 3}, "mean_difference": 0.197, "mean_absolute_difference_as_percent_of_the_mean_size": 15.7, "mean_absolute_difference_in_changes_between_members_as_percent_of_their_mean_size": null}, "B2GP-PLYP-D3(BJ) against ωB97M-V": {"on_each_member's_sign": {"agree": 3, "disagree": 0}, "on_each_pair's_order": {"agree": 0, "disagree": 0, "too_close_to_tell": 3}, "mean_difference": 0.15, "mean_absolute_difference_as_percent_of_the_mean_size": 12.0, "mean_absolute_difference_in_changes_between_members_as_percent_of_their_mean_size": null}, "CCSD(T) against ωB97M-V": {"on_each_member's_sign": {"agree": 3, "disagree": 0}, "on_each_pair's_order": {"agree": 0, "disagree": 0, "too_close_to_tell": 3}, "mean_difference": 0.02, "mean_absolute_difference_as_percent_of_the_mean_size": 1.6, "mean_absolute_difference_in_changes_between_members_as_percent_of_their_mean_size": null}}}, {"quantity": "the threshold at 0 K of dissociative ionisation, in eV", "methods_and_checks": ["A threshold is the least energy that an electron has to bring for the parts at rest, with no barrier or resonance calculated, and a negative one means that the step gives out energy. Single points in PySCF, in a triple-zeta basis with diffuse functions (quadruple zeta for CCSD(T)), on ωB97X-D3(BJ) structures, with a shared spin–orbit shift and, unless the value is vertical, zero-point energy. A member may never have been made. Each ion has the lowest form that any start reached. Other isomers weren't searched for, and may lie lower. The check that follows covers only the members that are marked as within it. On 16 measured thresholds of dissociative ionisation (of halomethanes, three hydrides and three carbonyls), ωB97M-V is off by a mean of 0.25 eV (2.1%), which passes the limit of 3% that was set beforehand, as do its trends."], "members": [{"member": "e⁻ + SnH3 → SnH2⁺ (as loosely held pieces) + H + 2 e⁻", "note": "SnH2⁺ has 2 stretched or broken Sn–H bonds (2.47 Å) and 1 new H–H contact at a bonding distance (0.76 Å). Without the long bonds, its pieces are Sn (Hirshfeld charge +0.86) and H2 (Hirshfeld charge +0.14). So this value isn't comparable with an intact ion's.", "ωB97M-V": 9.75, "PBE0-D3(BJ)": 9.78, "r²SCAN-D4": 9.97, "B2GP-PLYP-D3(BJ)": 9.56, "CCSD(T)": 9.76}, {"member": "e⁻ + SnH2Et → SnHEt⁺ + H + 2 e⁻", "ωB97M-V": 9.87, "PBE0-D3(BJ)": 9.77, "r²SCAN-D4": 9.86, "B2GP-PLYP-D3(BJ)": 9.76, "CCSD(T)": 9.95}, {"member": "e⁻ + SnHEt2 → SnEt2⁺ + H + 2 e⁻", "ωB97M-V": 9.37, "PBE0-D3(BJ)": 9.22, "r²SCAN-D4": 9.31, "B2GP-PLYP-D3(BJ)": 9.23, "CCSD(T)": 9.44}], "agreement": {"margin": 0.05, "all methods": {"on_each_member's_sign": {"agree": 3, "disagree": 0}, "on_each_pair's_order": {"agree": 2, "disagree": 1}}, "PBE0-D3(BJ) against ωB97M-V": {"on_each_member's_sign": {"agree": 3, "disagree": 0}, "on_each_pair's_order": {"agree": 2, "disagree": 0, "too_close_to_tell": 1}, "mean_difference": -0.0733, "mean_absolute_difference_as_percent_of_the_mean_size": 1.0, "mean_absolute_difference_in_changes_between_members_as_percent_of_their_mean_size": 36.0}, "r²SCAN-D4 against ωB97M-V": {"on_each_member's_sign": {"agree": 3, "disagree": 0}, "on_each_pair's_order": {"agree": 2, "disagree": 1}, "mean_difference": 0.05, "mean_absolute_difference_as_percent_of_the_mean_size": 1.0, "mean_absolute_difference_in_changes_between_members_as_percent_of_their_mean_size": 56.0}, "B2GP-PLYP-D3(BJ) against ωB97M-V": {"on_each_member's_sign": {"agree": 3, "disagree": 0}, "on_each_pair's_order": {"agree": 3, "disagree": 0}, "mean_difference": -0.147, "mean_absolute_difference_as_percent_of_the_mean_size": 1.5, "mean_absolute_difference_in_changes_between_members_as_percent_of_their_mean_size": 16.0}, "CCSD(T) against ωB97M-V": {"on_each_member's_sign": {"agree": 3, "disagree": 0}, "on_each_pair's_order": {"agree": 3, "disagree": 0}, "mean_difference": 0.0533, "mean_absolute_difference_as_percent_of_the_mean_size": 0.6, "mean_absolute_difference_in_changes_between_members_as_percent_of_their_mean_size": 14.0}}}, {"quantity": "the threshold at 0 K of dissociative attachment, with the electron on what remains, in eV", "methods_and_checks": ["A threshold is the least energy that an electron has to bring for the parts at rest, with no barrier or resonance calculated, and a negative one means that the step gives out energy. Single points in PySCF, in a triple-zeta basis with diffuse functions (quadruple zeta for CCSD(T)), on ωB97X-D3(BJ) structures, with a shared spin–orbit shift and, unless the value is vertical, zero-point energy. A member may never have been made. Each ion has the lowest form that any start reached. Other isomers weren't searched for, and may lie lower. Thresholds of attachment aren't checked against measurements."], "members": [{"member": "e⁻ + SnH3 → SnH2⁻ + H", "ωB97M-V": 0.9, "PBE0-D3(BJ)": 0.8, "r²SCAN-D4": 0.81, "B2GP-PLYP-D3(BJ)": 0.83, "CCSD(T)": 0.84}, {"member": "e⁻ + SnH2Et → SnHEt⁻ + H", "ωB97M-V": 1.07, "PBE0-D3(BJ)": 0.98, "r²SCAN-D4": 0.99, "B2GP-PLYP-D3(BJ)": 0.98, "CCSD(T)": 1.0}, {"member": "e⁻ + SnHEt2 → SnEt2⁻ + H", "ωB97M-V": 1.2, "PBE0-D3(BJ)": 1.12, "r²SCAN-D4": 1.11, "B2GP-PLYP-D3(BJ)": 1.08, "CCSD(T)": 1.11}], "agreement": {"margin": 0.05, "all methods": {"on_each_member's_sign": {"agree": 3, "disagree": 0}, "on_each_pair's_order": {"agree": 3, "disagree": 0}}, "PBE0-D3(BJ) against ωB97M-V": {"on_each_member's_sign": {"agree": 3, "disagree": 0}, "on_each_pair's_order": {"agree": 3, "disagree": 0}, "mean_difference": -0.09, "mean_absolute_difference_as_percent_of_the_mean_size": 8.5, "mean_absolute_difference_in_changes_between_members_as_percent_of_their_mean_size": 6.7}, "r²SCAN-D4 against ωB97M-V": {"on_each_member's_sign": {"agree": 3, "disagree": 0}, "on_each_pair's_order": {"agree": 3, "disagree": 0}, "mean_difference": -0.0867, "mean_absolute_difference_as_percent_of_the_mean_size": 8.2, "mean_absolute_difference_in_changes_between_members_as_percent_of_their_mean_size": 3.3}, "B2GP-PLYP-D3(BJ) against ωB97M-V": {"on_each_member's_sign": {"agree": 3, "disagree": 0}, "on_each_pair's_order": {"agree": 3, "disagree": 0}, "mean_difference": -0.0933, "mean_absolute_difference_as_percent_of_the_mean_size": 8.8, "mean_absolute_difference_in_changes_between_members_as_percent_of_their_mean_size": 16.7}, "CCSD(T) against ωB97M-V": {"on_each_member's_sign": {"agree": 3, "disagree": 0}, "on_each_pair's_order": {"agree": 3, "disagree": 0}, "mean_difference": -0.0733, "mean_absolute_difference_as_percent_of_the_mean_size": 6.9, "mean_absolute_difference_in_changes_between_members_as_percent_of_their_mean_size": 10.0}}}]}